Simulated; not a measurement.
{"formula": "Rb2AgCl3", "space_group": "Pnma", "property": "orbital make-up of the electronic states", "method": {"name": "r²SCAN+rVV10, with Löwdin's projections of the states", "program": "our DFT code", "known_error": "In our tests on 61 crystals, our DFT code and VASP agreed within 0.05 eV on a centre and 1 point on a share nine times in ten, but another choice of orbitals often changes a share by 10 to 60% of itself, and typically moves a centre by 0.1 eV, or by 0.3 for an early metal's d and 0.7 for a metal's p."}, "notes": ["Our DFT code projects the states on free atoms' orbitals, made orthogonal by Löwdin's method, and our own script averages over energy, so counts and shares are approximate.", "A shell's centre is the mean energy of the middle 80% of its filled states, over all its element's atoms, and its marks are the means around their 10% and 90% points. Its count includes its share of the bonds, so a formally empty shell has one too.", "Energies are from the valence-band top, and states are counted down to −12 eV, or −17 for Rb 4p and Cl 3p. A shell may have gaps between its marks, so its centre is a mean and needn't be a level. Weight in a distant band can pull a mark far out, and the centre too.", "The shares of the highest filled and the lowest empty state are means over any states that are degenerate with them. Those within 0.3 eV can differ, since a flatter band nearby can outweigh that state.", "These states are calculated without spin–orbit coupling, which would split Rb 4p.", "The remaining notes are on the crystal's structure and ground state.", "r²SCAN+rVV10 puts Cu's and Ag's filled d levels too high, so such a compound's gap is typically 1 to 2 eV too narrow, and can close."], "caution": "Some of these results are doubtful; see the notes after them.", "values": {"filled_shells": {"Rb 4p": {"electrons_per_atom": 6.0, "centre_eV": -9.19, "lower_mark_eV": -9.3, "upper_mark_eV": -9.1}, "Ag 4d": {"electrons_per_atom": 9.9, "centre_eV": -1.62, "lower_mark_eV": -3.1, "upper_mark_eV": -0.2}, "Cl 3p": {"electrons_per_atom": 5.7, "centre_eV": -1.8, "lower_mark_eV": -3.1, "upper_mark_eV": -0.4}}, "shares_within_0.3_eV_of_the_valence_band_top_percent": {"Cl 3p": 51, "Ag 4d": 47, "the rest": 2}, "shares_within_0.3_eV_of_the_conduction_band_bottom_percent": {"Cl 3p": 7, "the rest": 92}, "shares_of_the_highest_filled_state_percent": {"Cl 3p": 50, "Ag 4d": 49, "the rest": 1}, "shares_of_the_lowest_empty_state_percent": {"Cl 3p": 5, "the rest": 95}}, "structure": {"cell": {"a": 9.065, "b": 4.446, "c": 17.639}, "sites": [["Rb", "4c", 0.0723, 0.25, 0.2122], ["Rb", "4c", 0.2434, 0.25, 0.9584], ["Ag", "4c", 0.1231, 0.25, 0.6328], ["Cl", "4c", 0.0057, 0.25, 0.4023], ["Cl", "4c", 0.1925, 0.25, 0.7752], ["Cl", "4c", 0.3831, 0.25, 0.5732]], "relaxed_in": "r²SCAN+rVV10", "starting_structure": "a measured one from the Crystallography Open Database"}, "ground_state": {"method": "r²SCAN+rVV10", "program": "our DFT code", "energy_above_hull_meV_per_atom": 0, "magnetic_order": "none"}, "notes_on_the_results": {"notes": ["The highest energy at which Rb 4p holds most of the states is −9.03 eV, and the next band begins 5.50 eV above that.", "The rest of the states lies in shells that aren't named, such as most elements' outer s, or in no orbital, as between the atoms. At the conduction-band bottom it is so large that the named shells are a poor description. Most metals' empty p shells aren't projected on, so their neighbours' counts and shares take in part of that weight."]}, "run_times": {"this_property": ["Our DFT code, r²SCAN+rVV10 single point with density of states (24 atoms, 54 k-points, 312-point k-mesh for the density of states): 90 s on 16 vCPUs (AMD EPYC)."]}}